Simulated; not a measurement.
{"formula": "RbLa2AgS4", "space_group": "Cmcm", "property": "effective masses", "method": {"name": "r²SCAN+rVV10 without spin–orbit coupling or phonons, as the bare bands' conductivity masses, averaged over each edge's carriers at 300 K", "program": "The DFT code and BoltzTraP2 26.3.1", "known_error": "In our tests against HSE06 with spin–orbit coupling, r²SCAN's mean masses were 8% off for the electrons of 12 semiconductors and 13% off for the holes of nine, which were mostly too light."}, "notes": ["A carrier's mass is the harmonic mean over directions.", "The distance to the next band is the least at one k-point, among the states within 0.1 eV of the edge.", "Coordinates of k are in the reciprocal axes of the conventional cell.", "The remaining notes are on the crystal's structure and ground state.", "r²SCAN+rVV10 puts Cu's and Ag's filled d levels too high, so such a compound's gap is typically 0.6 to 1.1 eV too narrow, and can close."], "values": {"electron_mass_mₑ": 0.94, "electron_masses_by_direction_mₑ": {"along a": 0.48, "along b": 1.1, "along c": 4.5}, "electron_density_of_states_mass_mₑ": 1.3, "effective_density_of_conduction_states_at_300_K_per_cm3": 3.7e+19, "conduction_bottom_at": "zone-boundary point k = (0, 1, 0)", "distance_to_the_next_conduction_band_eV": 0.0, "hole_mass_mₑ": 1.3, "hole_masses_by_direction_mₑ": {"along a": 0.55, "along c": 2.4, "along b": 14}, "hole_density_of_states_mass_mₑ": 2.0, "effective_density_of_valence_states_at_300_K_per_cm3": 7.2e+19, "valence_top_at": "Γ", "distance_to_the_next_valence_band_eV": 0.0}, "structure": {"cell": {"a": 4.242, "b": 14.152, "c": 14.507}, "sites": [["Rb", "4c", 0, 0.1127, 0.25], ["Ag", "4c", 0, 0.8388, 0.25], ["La", "8f", 0, 0.3675, 0.0634], ["S", "4a", 0, 0, 0], ["S", "4c", 0, 0.4373, 0.25], ["S", "8f", 0, 0.2626, 0.6063]], "relaxed_in": "r²SCAN+rVV10", "starting_structure": "a calculated one from the Alexandria database"}, "ground_state": {"method": "r²SCAN+rVV10", "program": "dft", "energy_above_hull_meV_per_atom": 3, "magnetic_order": "none"}, "run_times": {"this_property": ["r²SCAN+rVV10 single point with band energies, 6 runs (16 atoms, 24 k-points): from 11 s (bands at 42 k-points) to 36 s (bands at 320 k-points) on 16 vCPUs (AMD EPYC), summing to 2.3 min.", "BoltzTraP2, band interpolation and Boltzmann transport (16 atoms, 7 bands, 459 irreducible k-points): 15 s on 4 vCPUs (Intel Xeon).", "Together these used 38 vCPU-minutes."]}}